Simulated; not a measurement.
{"formula": "C15H22O2", "space_group": "C2", "property": "refractive index and optical absorption", "method": {"name": "r²SCAN+rVV10 by independent particles, moved to HSE06's gap, without excitons, local fields, phonons or spin–orbit coupling", "program": "dft", "known_error": "In our tests on three crystals of molecules or rare-gas atoms the refractive index was 6 to 9% too high, partly because their relaxed cells are denser than the measured ones."}, "notes": ["Local fields, which are strong in a molecule or a molecular ion, would lower the index most along its bonds, and can halve the birefringence, though they hardly changed a carbonate's.", "The onsets rest on HSE06's gap, which is too narrow in such crystals, and leave out excitons, which lower a real edge and so take back much of that error, or reverse it. In our two tests, that gap lay 0.3 and 0.4 eV above the measured edge of absorption.", "Coordinates of k are in the reciprocal axes of the conventional cell.", "The remaining notes are on the crystal's structure and ground state.", "In a crystal of molecules, the gap in r²SCAN+rVV10 was typically 35 to 45% narrower than by G₀W₀ in our tests."], "structure": {"cell": {"a": 18.159, "b": 9.174, "c": 7.635, "beta": 98.97}, "sites": [["C", "4c", 0.018, 0, 0.2308], ["C", "4c", 0.034, 0.7507, 0.7257], ["C", "4c", 0.0373, 0.9133, 0.7297], ["C", "4c", 0.0718, 0.4409, 0.1721], ["C", "4c", 0.0896, 0.9514, 0.1862], ["C", "4c", 0.1085, 0.9785, 0.6934], ["C", "4c", 0.1104, 0.3965, 0.4957], ["C", "4c", 0.1241, 0.4547, 0.3415], ["C", "4c", 0.1436, 0.0724, 0.1605], ["C", "4c", 0.1626, 0.4037, 0.661], ["C", "4c", 0.1945, 0.5366, 0.3335], ["C", "4c", 0.2243, 0.0265, 0.1599], ["C", "4c", 0.2302, 0.5942, 0.5133], ["C", "4c", 0.2334, 0.6512, 0.911], ["C", "4c", 0.238, 0.4757, 0.6558], ["H", "4c", 0.0095, 0.1173, 0.2322], ["H", "4c", 0.0211, 0.7105, 0.3296], ["H", "4c", 0.0209, 0.3821, 0.187], ["H", "4c", 0.0461, 0.7097, 0.8619], ["H", "4c", 0.0572, 0.5499, 0.12], ["H", "4c", 0.0757, 0.7059, 0.6523], ["H", "4c", 0.059, 0.3375, 0.5019], ["H", "4c", 0.0994, 0.3873, 0.0717], ["H", "4c", 0.1085, 0.0973, 0.6963], ["H", "4c", 0.1211, 0.9403, 0.5653], ["H", "4c", 0.1216, 0.1232, 0.0325], ["H", "4c", 0.1539, 0.9389, 0.7939], ["H", "4c", 0.1395, 0.1585, 0.258], ["H", "4c", 0.1827, 0.6257, 0.2385], ["H", "4c", 0.1754, 0.6223, 0.9158], ["H", "4c", 0.1952, 0.6826, 0.5512], ["H", "4c", 0.2244, 0.9327, 0.0717], ["H", "4c", 0.2328, 0.4629, 0.2782], ["H", "4c", 0.2155, 0.1421, 0.4968], ["H", "4c", 0.2276, 0.8875, 0.3868], ["H", "4c", 0.2339, 0.7485, 0.8285], ["H", "4c", 0.2401, 0.1821, 0.9562], ["O", "4c", 0.1056, 0.8229, 0.166], ["O", "4c", 0.147, 0.3481, 0.7972]], "relaxed_in": "r²SCAN+rVV10", "starting_structure": "a measured one from the Crystallography Open Database"}, "values": {"refractive_index_at_long_wavelengths": 1.66, "electronic_permittivity": 2.77, "refractive_index_at_589_nm": 1.69, "refractive_index_at_589_nm_by_polarisation": {"along b": 1.64, "at 42° from a": 1.66, "at 33° from c": 1.76}, "birefringence_at_long_wavelengths": 0.096, "birefringence_at_589_nm": 0.117, "abbe_number": 33, "onset_of_direct_absorption_at_1_per_μm_eV": 4.58, "onset_above_band_gap_eV": 0.1, "onset_of_direct_absorption_at_10_per_μm_eV": 5.0, "direct_absorption_at_589_nm_per_μm": 0, "efficiency_of_an_ideal_solar_cell_0.5_μm_thick_by_direct_absorption_percent": 0.0}, "ground_state": {"method": "r²SCAN+rVV10", "program": "dft", "energy_above_hull_meV_per_atom": 124, "magnetic_order": "none"}, "notes_on_the_results": {"notes": ["Every transition is moved up by 1.26 eV, which makes the least direct gap 4.52 eV, as in HSE06. The band gap in HSE06 is 4.49 eV, and without phonons nothing is absorbed between the two.", "The transition across r²SCAN+rVV10's least direct gap, at the zone-boundary point k = (1, 0, 0), is weak: its Kane energy 2|p|²/m is 0.01 eV, as a mean over polarisations. That is summed over the 2 transitions within about 0.03 eV of the lowest. The first transition at that point whose mean Kane energy is 1 eV or more lies 1.00 eV higher.", "Some polarisation reaches 1 per μm at 4.55 eV, and at 4.80 eV all of them do, a spread of 0.26 eV. The first polarisation lies at 15° from a and the last at 12° from a, 3° apart. In between, the strongest absorption falls back to 0.99 per μm, at 4.74 eV.", "Up to 12 eV, the mean ε₂, smoothed by 0.1 eV, has peaks of 4.2 at 5.6 eV and 1.3 at 8.1 eV.", "The remaining notes are on the crystal's structure and ground state.", "Its volume ends 10% smaller than in the measured structure from which it began. The calculation leaves out thermal and zero-point expansion."]}, "run_times": {"this_property": ["HSE06 single point with band energies (78 atoms, 9 k-points, bands at 5 k-points): 21 s on 16 vCPUs (AMD EPYC).", "r²SCAN+rVV10 single point with independent-particle optics (78 atoms, 30 k-points, 261 bands, k·p interpolation between the k-points): 33 s on 16 vCPUs (AMD EPYC).", "r²SCAN+rVV10 single point with independent-particle optics (78 atoms, 30 k-points, 1 k-point for the optics, 103 empty bands): 30 s on 16 vCPUs (AMD EPYC).", "Together these used 22 vCPU-minutes."]}}